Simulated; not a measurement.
{"formula": "Ni14ZnSn", "space_group": "P4/mmm", "property": "Mössbauer parameters", "of": {"nucleus": "119Sn"}, "method": {"name": "r²SCAN", "program": "dft", "known_error": "In our tests its isomer shifts missed 27 measured ones by 0.12 mm/s on average, and its splittings were typically a quarter off, and too large for tin(II)."}, "notes": ["The parameters are for atoms at rest. Velocities are for the γ ray of 23.87 keV. The splitting has the sign of eQVzz, for the excited level's tabulated quadrupole moment Q of −132 mb (Stone, IAEA, INDC(NDS)-0833, 2021).", "The hyperfine field rests on the calculated magnetic order, leaves out its orbital and dipolar parts, and isn't given as a value. At Sb in Pd₂MnSb it was 15% too large (Phys. Rev. C 13, OSTI 7362589).", "The isomer shift is against CaSnO₃ or SnO₂, from the density at the nucleus by a straight line that is fitted to the measured shifts of 27 sites. How well it ranks similar crystals hasn't been tested.", "Spin–orbit coupling is left out, which can move the gradients at and beside Sn. In our tests it moved some heavy elements' by next to nothing, and Bi's in Bi₂Se₃ by over half.", "The gradients are those of the magnetic state, whose order, uneven filling of the orbitals or slight distortion can give a site a gradient or an asymmetry that the structure's symmetry forbids.", "The remaining notes are on the crystal's structure and ground state.", "r²SCAN can give a metal moments that are too large, or that the real one lacks, and can choose the wrong order."], "values": {"sites": {"Sn": {"isomer_shift_mm_per_s": 1.35, "quadrupole_splitting_mm_per_s": -0.22, "Vzz_1e21_V_per_m2": 2.7, "asymmetry": 0, "Vzz_axis": "along c", "contact_hyperfine_field_T": null}}}, "structure": {"cell": {"a": 5.029, "c": 7.09}, "sites": [["Ni", "1a", 0, 0, 0], ["Ni", "1c", 0.5, 0.5, 0], ["Ni", "2e", 0, 0.5, 0.5], ["Ni", "2f", 0, 0.5, 0], ["Ni", "8r", 0.246, 0.246, 0.2375], ["Zn", "1b", 0, 0, 0.5], ["Sn", "1d", 0.5, 0.5, 0.5]], "relaxed_in": "r²SCAN", "starting_structure": "a calculated one from the Alexandria database"}, "ground_state": {"method": "r²SCAN", "program": "dft", "energy_above_hull_meV_per_atom": 36, "magnetic_order": "ferromagnetic"}, "notes_on_the_results": {"notes": ["At Sn the calculation gives a contact hyperfine field of +15.2 T, counted as positive along the crystal's net spin moment.", "By Löwdin's projections, Sn's valence shell holds 1.43 s and 3.28 p electrons, of which the p orbital along the axis of Vzz holds 1.09 electrons, and the two across it 1.10 each on average. These counts move charge from anions to cations, so they compare only between sites with like neighbours, and to about 0.03 electron. In our tests an imbalance of under 0.2 electron followed the gradient poorly. In a few test crystals an s electron was worth about +3.6 mm/s of shift, and a p electron −0.4."]}, "run_times": {"this_property": ["r²SCAN single point with electric field gradients, 2 runs (16 atoms, spin-polarised): 61 s (490 k-points) and 2.0 min (972 k-points) on 16 vCPUs.", "r²SCAN single point (16 atoms, 1,176 k-points, spin-polarised): 2.4 min on 16 vCPUs (Intel Xeon).", "Together these used 85 vCPU-minutes."]}}